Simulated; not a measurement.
{"formula": "Ba2BN2F", "space_group": "Pnma", "property": "point defect", "of": {"defect": "Ba vacancy", "site": ["Ba", "4c", 0.1777, 0.25, 0.5144]}, "method": {"name": "HSE06 supercell at one k-point, with the atoms held where r²SCAN left them after a search in PBEsol, and corrected for its size", "program": "VASP 6.6.1, with our DFT code for the band gap and the permittivities, and pydefect 0.10.1 for the correction", "known_error": "This sort of defect wasn't checked systematically, but donors' levels deeper than 0.1 eV were 0.3 eV from measured ones on average, and anion vacancies' 0.5 eV; it binds localised holes less deeply than our study in r²SCAN, by up to 2 eV in the widest gaps."}, "notes": ["At a charge of 0 or above, the vacancy's holes can bond the anions around it in many ways. So further starting structures brought those anions together, or moved one towards the empty site. The most promising new structures, if any, were also relaxed in r²SCAN, and count where it finds them clearly lower. A still lower one isn't ruled out.", "Only the nearest neighbours are listed, so longer bonds may be left out.", "The remaining notes are on the crystal's structure and ground state.", "The gap in r²SCAN is typically 20 to 30% too narrow, by our tests."], "caution": "Some of these results are doubtful; see the notes after them.", "structure": {"cell": {"a": 10.607, "b": 4.192, "c": 10.536}, "sites": [["Ba", "4c", 0.0287, 0.25, 0.1654], ["Ba", "4c", 0.1777, 0.25, 0.5144], ["B", "4c", 0.2226, 0.25, 0.8299], ["N", "4c", 0.1422, 0.25, 0.9293], ["N", "4c", 0.3111, 0.25, 0.7397], ["F", "4c", 0.4495, 0.25, 0.0949]], "relaxed_in": "r²SCAN", "starting_structure": "a guess, made by putting other elements into another crystal's structure, and relaxing or resizing it with learned potentials"}, "values": {"host_band_gap_eV": 3.69, "stable_charges": [1, -1, -2], "transition_levels": [{"charges": "+1/-1", "above_valence_band_eV": 0.52, "below_conduction_band_eV": 3.17}, {"charges": "-1/-2", "above_valence_band_eV": 0.67, "below_conduction_band_eV": 3.02}]}, "ground_state": {"method": "r²SCAN", "program": "our DFT code", "energy_above_hull_meV_per_atom": 0, "magnetic_order": "none"}, "notes_on_the_results": {"notes": ["Charges from +2 to −2 were calculated, in a supercell of 72 atoms whose images lie 10.5 Å apart. There, at one mean-value k-point, away from Γ, VASP relaxed 21 defect structures with PBEsol, and then, with r²SCAN, the best at each charge that the defect held. A relaxation stops, often at its first step in the second functional, once it is predicted to gain under 4 meV more in the first or 8 meV in the second, and that gain is counted. One that runs out of steps may have up to 50 meV left. The size correction (after Kumagai and Oba) uses a static permittivity of 12.8 to 13.0 by axis. Of two sites it is on the one that is lowest at a charge of −2, by 0.14 eV in PBEsol. Its other charges were started only there, and on another site its levels may differ.", "VASP then ran HSE06 on five of the defect's structures and on the perfect cell, with the atoms held. Those are the states that were stable in r²SCAN or might become so, and the hybrid hasn't tested any other charge. The valence-band top is the perfect cell's highest level, moved by r²SCAN's step from its k-point to the true top, and the gap of 3.7 eV is HSE06's by our DFT code.", "As the Fermi level rises through the gap, the defect's charge goes from +1 to −1, then −2. (+1/−1) lies 0.52 eV above the valence-band top and 3.17 eV below the conduction-band bottom. It takes more than one electron at once (negative U), and there the charge 0 lies 0.39 eV higher. (−1/−2) lies 0.67 eV above the valence-band top and 3.02 eV below the conduction-band bottom.", "Counting from the valence-band top, the study from r²SCAN's energies, in the same gap, has (+2/+1) at 0.02 eV; (+1/−1) unsettled at 0.22 eV; (−1/−2) at 1.13 eV. That study's energy at a charge of −1 isn't plain r²SCAN's, whose self-interaction tends to spread a carrier. The trapped hole's energy is taken from its orbital, as calculated in the same structure without that carrier. Not all of that study's levels are settled.", "At a charge of −2, its 3 nearest F (at first 2.63 to 2.68 Å away) move about 0.3 Å outwards, its 3 nearest N (at first 2.76 to 2.97 Å away) move by 0.2 to 0.6 Å outwards, and its 2 nearest B (at first 3.05 Å away) move about 0.05 Å outwards. At a charge of −1, with one unpaired electron and 79% of the atoms' spin on two N, its 3 nearest F (at first 2.63 to 2.68 Å away) move about 0.25 Å outwards, its 3 nearest N (at first 2.76 to 2.97 Å away) move by 0.2 to 0.6 Å outwards, and its 2 nearest B (at first 3.05 Å away) move about 0.05 Å outwards. At a charge of +1, with one unpaired electron and 80% of the atoms' spin on three N, one N atom nearby moves 1.7 Å towards the site, and then has 1 N at 1.34 Å and 1 B at 1.39 Å, while 3 other N atoms move 0.8 to 1.3 Å towards the site.", "At a charge of +2, HSE06 leaves a force of 1.4 eV/Å, net of any in the perfect cell, on an atom of a localised state that misses being stable by 0.33 eV, so that state might gain up to some tenths of an eV by relaxing. With self-interaction taken out, the study in r²SCAN traps a hole 1.13 eV from the valence-band top, at a charge of −1. Methods can differ by half an eV or more on such a carrier, even on one structure.", "HSE06 often makes so wide a gap too narrow, by a few tenths of an eV or, in the widest, by over 2 eV, so levels may lie further from one edge or both than is given, and one just inside the true gap may be missed."]}, "run_times": {"this_property": ["Our DFT code, r²SCAN single point (24 atoms, 24 k-points): 17 s on 4 vCPUs (AMD EPYC).", "Our DFT code, HSE06 single point with band energies (24 atoms, 32 k-points, bands at 1 k-point): 1.7 min on 32 vCPUs (AMD EPYC).", "Our DFT code, r²SCAN single point with band energies (24 atoms, 63 k-points, bands at 4 k-points): 26 s on 4 vCPUs (AMD EPYC).", "Our DFT code, r²SCAN DFPT Γ-point phonons, permittivity and Born charges with their ground state (24 atoms, 32 k-points, further k-points of its own for the field's response): 66 s on 16 vCPUs (AMD EPYC).", "pydefect, finite-size charge corrections, 32 runs: 2 to 8 s each on 4 vCPUs, summing to 1.8 min.", "Its runs, timed or not, include those on the perfect crystal, and the semilocal search for the defect's structures."]}}